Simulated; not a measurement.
{"material": "amorphous Al₃₈Hf₃₇Si₂₅ oxide", "family": "amorphous high-κ oxides", "design": {"base": "Hf", "second": "Si", "second_percent": 25, "third": "Al", "third_percent": 38, "fourth": null, "fourth_percent": 0, "nitrogen": 0}, "nominal_atomic_percent": {"Al": 13.52, "Hf": 13.17, "O": 64.41, "Si": 8.9}, "method": "The learned potential PET-MAD-S 1.6 cooled 6 melts of about 101 atoms (starting temperature 3800 to 4400 K) at 83 to 96 K/ps, with its pressure corrected to DFT's, to 45% of their starting temperature, and then to 300 K in a few ps. r²SCAN+rVV10 then relaxed each glass's atoms and volume at 0 K. Springs kept the hot anions from pairing. So fast a quench leaves more disorder than a real glass has, and the composition may really crystallise or unmix. VASP then calculated the cells in r²SCAN+rVV10 at one k-point, without spin. A cell counts as relaxed if no force is over 0.15 eV/Å. A learned potential proposes how the ions follow a strain or a field, and directions in which it slides are pinned. That can leave one cell's modulus a fifth too high. The moduli are Voigt's averages, an upper bound. Neighbours are counted within 1.32 times the cation's usual distance to its three nearest anions, and their means are over the cations. The mean bond length averages each kind of bond's median. The formation energy is from the elements' crystals and molecules, whose runs had their own cutoff and k-meshes, with no correction. The electrons' responses are plain r²SCAN's. The spectrum is of independent electrons on a finer mesh, with the empty bands raised by HSE06's shift. Tauc's line is fitted where α is 30,000 to 200,000 per cm, and no gap is given where it ends well below the cells' lowest transitions. The index is at 633 nm, from ε∞ in a finite field, with that spectrum's dispersion.", "check_against_measurements": {"summary": "Against measurements on dense films and bulk glasses of oxides and oxynitrides, this method's mean error, and its root-mean-square error in a change, were: density 1% low and 5% (45 cases); Young's modulus 18% low and 21% (29 cases); index 1% high and 3% (34 cases); dielectric constant κ 3% low and 37% (76 cases); Tauc gap 13% low and 23% (31 cases, and 1 with no value). Over amorphous materials of all sorts, they were 1% high and 2% for 50 bond lengths, and 1% high and 13% for 53 coordination numbers. No formation energy or thermal conductivity was compared.", "properties": {"density": {"bar": "met", "least_change_taken_as_resolved": "12%"}, "Young's modulus": {"bar": "missed, with an error in a change of 21% (23% among films), against a bar of 11% and 64% for predicting no change", "least_change_taken_as_resolved": "26%"}, "refractive index": {"bar": "missed, with an error in a change of 4.1% among films, against a bar of 3.5% and 19% for predicting no change", "least_change_taken_as_resolved": "7%"}, "dielectric constant κ": {"bar": "missed, with an error in a change of 37% (45% among films), against a bar of 15% and 90% for predicting no change", "least_change_taken_as_resolved": "57%"}, "Tauc gap": {"bar": "missed, with an error in a change of 23%, against a bar of 9% and 39% for predicting no change", "least_change_taken_as_resolved": "26%"}, "mean bond length": {"bar": "missed, with an error in a change of 2.7% among films, against a bar of 2% and 22% for predicting no change", "least_change_taken_as_resolved": "4%"}, "mean coordination number": {"bar": "missed, with an error in a change of 13% (15% among films), against a bar of 10% and 69% for predicting no change", "least_change_taken_as_resolved": "17%"}}}, "density_g_per_cm3": {"mean": 5.37, "standard_error": 0.045, "cells": 6}, "youngs_modulus_gpa": {"mean": 118.904, "standard_error": 3.029, "cells": 6}, "refractive_index": {"mean": 1.775, "standard_error": 0.004, "cells": 4}, "static_dielectric_constant": {"mean": 9.512, "standard_error": 0.257, "cells": 4}, "tauc_gap_ev": {"mean": 6.076, "standard_error": 0.028, "cells": 4}, "mean_coordination": {"mean": 4.958, "standard_error": 0.031, "cells": 6}, "mean_bond_length_angstrom": {"mean": 1.906, "standard_error": 0.003, "cells": 6}, "formation_energy_ev_per_atom": {"mean": -3.32, "standard_error": 0.005, "cells": 6}, "reuss_lower_bound_on_youngs_modulus_gpa": 108.824, "neighbours": {"Al": {"O": {"number": 4.341, "median_distance_angstrom": 1.793}}, "Hf": {"O": {"number": 6.2, "median_distance_angstrom": 2.11}}, "O": {"Al": {"number": 0.91, "median_distance_angstrom": 1.793}, "Hf": {"number": 1.269, "median_distance_angstrom": 2.11}, "Si": {"number": 0.56, "median_distance_angstrom": 1.63}}, "Si": {"O": {"number": 4.056, "median_distance_angstrom": 1.63}}}, "spectrum": {"note": "Near and below the gap it includes the defect states that so fast a quench leaves.", "photon_energy_ev": [5.1, 5.6, 6.1, 6.6, 7.1, 7.6, 8.1, 8.6, 9.1], "epsilon_2": [0.0, 0.002, 0.038, 0.236, 0.802, 1.625, 2.445, 2.815, 2.98]}, "notes_on_the_results": {"remarks": ["HSE06's highest filled and lowest empty levels at Γ, which may be a defect's, lie 5.66, 5.62, 5.89, 5.65 eV apart in the cells. It puts the six levels on each side of the gap 1.17 eV further apart, on average, than r²SCAN does.", "Tauc's line is fitted to the cells' mean r²SCAN spectrum of independent electrons, raised by that much, where α is 30,000 to 200,000 cm⁻¹. α first reaches 10,000 cm⁻¹ at 6.30 eV and 100,000 cm⁻¹ at 7.00 eV.", "The cells' own indices are 1.764, 1.773, 1.783, 1.780, and those cells' mean density is 5.332 g/cm³."]}, "run_times": ["melt and quench on the learned potential PET-MAD-S 1.6 (with VASP's single points, to correct its pressure), 6 runs (96 to 104 atoms): 4,236 to 12,791 s each on 4 vCPUs (AMD EPYC, Intel Xeon).", "r²SCAN+rVV10 relaxation in VASP, 6 runs (96 to 104 atoms): 194 to 612 s each on 16 vCPUs (AMD EPYC, Intel Xeon).", "r²SCAN response to a field in VASP, 4 runs (101 to 104 atoms): 1,368 to 1,709 s each on 16 vCPUs (AMD EPYC).", "r²SCAN+rVV10 force constants in VASP, 4 runs (101 to 104 atoms): 686 to 754 s each on 16 vCPUs (AMD EPYC).", "r²SCAN+rVV10 elastic constants in VASP, 6 runs (96 to 104 atoms): 592 to 1,403 s each on 16 vCPUs (AMD EPYC, Intel Xeon).", "HSE06 levels in VASP, 4 runs (101 to 104 atoms): 127 to 223 s each on 16 vCPUs (AMD EPYC, Intel Xeon).", "r²SCAN optical spectrum in VASP, 4 runs (101 to 104 atoms): 359 to 727 s each on 16 vCPUs (AMD EPYC, Intel Xeon)."]}